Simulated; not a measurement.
{"formula": "Ba3ZrAs3", "space_group": "Cmce", "property": "relaxed structure and formation energy", "method": {"name": "r²SCAN+rVV10", "program": "dft"}, "notes": ["A learned potential took the relaxation's first steps, and DFT finished it. No distortion of lower symmetry was looked for, except any that an order of spins or orbitals brings, so the crystal may be unstable against one.", "The hull is built from a list of measured and predicted phases of these elements, in the same method. Most of those were relaxed by a learned potential and then loosely by DFT, which in a few left the potential's cell as it was.", "In our tests the cohesive energies of 22 transition metals missed by 0.4 eV per atom on average, and a compound carries its elements' errors in proportion.", "A label such as Ba1 counts that element's sites, in the structure's order.", "Our list of phases has no other structure of this formula, so none was compared."], "caution": "Some of these results are doubtful; see the notes after them.", "values": {"formation_energy_eV_per_atom": -1.3, "energy_above_hull_meV_per_atom": 53, "cohesive_energy_eV_per_atom": 4.42, "band_gap_eV": 0.09, "gap_is_direct": false, "least_direct_gap_eV": 0.14, "density_g_per_cm3": 5.04, "volume_Å3_per_atom": 34.25, "magnetic_order": "none", "dimensions_of_bonding": 3, "is_polar": false, "nearest_neighbours_Å": {"Zr–As": 2.62, "Ba–As": 3.25}, "neighbours": {"Ba1": "5 As at 3.25 to 3.57 Å [distorted BaAs₅ square pyramid; 1 more As at 4.16 Å]", "Ba2": "6 As at 3.30 to 3.87 Å and 1 Zr at 3.49 Å [BaAs₆ octahedron, uneven bonds, angles 72 to 102°]", "Zr": "4 As (2 at 2.62 and 2 at 2.66 Å) and 1 Zr at 3.37 Å [ZrAs₄ tetrahedron, angles 101 to 113°]", "As1": "2 Zr at 2.66 Å (79° apart) and 5 Ba at 3.25 to 3.61 Å", "As2": "1 Zr at 2.62 Å and 6 Ba at 3.30 to 3.87 Å"}, "lowest_mixture_of_other_formulas": [{"formula": "Ba3As2", "space_group": "I-42d", "share_of_atoms": 0.714, "formation_energy_eV_per_atom": -1.353, "structure_is_by_analogy": true}, {"formula": "ZrAs", "space_group": "P6_3/mmc", "share_of_atoms": 0.286, "formation_energy_eV_per_atom": -1.352, "structure_is_from": "the Materials Project"}], "energy_above_that_mixture_meV_per_atom": 53}, "structure": {"cell": {"a": 19.843, "b": 7.207, "c": 13.411}, "sites": [["Ba", "8f", 0, 0.1565, 0.161], ["Ba", "16g", 0.1756, 0.1672, 0.8661], ["Zr", "8d", 0.415, 0, 0], ["As", "8f", 0, 0.2211, 0.4029], ["As", "16g", 0.1587, 0.2011, 0.6208]], "relaxed_in": "r²SCAN+rVV10", "before_relaxation": {"source": "a calculated one from the Alexandria database", "space_group": "Cmce", "cell": {"a": 20.125, "b": 7.285, "c": 13.525}, "sites": [["Ba", "8f", 0, 0.1549, 0.1596], ["Ba", "16g", 0.1763, 0.1692, 0.8653], ["Zr", "8d", 0.4147, 0, 0], ["As", "8f", 0, 0.218, 0.4028], ["As", "16g", 0.1585, 0.2027, 0.6194]]}}, "notes_on_the_results": {"notes": ["With a gap as narrow as this crystal's, r²SCAN+rVV10 can put the wrong valley lowest, as it does in Ge.", "Through its 5 As, Ba1 shares edges with 7 Ba and 2 Zr, and corners with 8 Ba (Ba–As–Ba 83 to 174°) and 4 Zr. Through its 6 As, Ba2 shares a face with 1 Zr, edges with 11 Ba, and corners with 7 Ba (Ba–As–Ba 112 to 168°) and 4 Zr. Through its 4 As, Zr shares faces with 2 Ba, edges with 2 Ba and 1 Zr, and corners with 12 Ba.", "The formation energy is relative to bcc Ba, ω-Zr (lower in r²SCAN+rVV10 than its usual form) and grey As.", "No lower state came from starting with parallel or opposed spins.", "The band gap is indirect, from a point near k = (1, 0.4, 0) to a point near k = (1, 0.16, 0). At their nearest, the two edges' k-points lie 0.21 Å⁻¹ apart. The least direct gap lies at a point near k = (1, 0.23, 0). Here k is in the reciprocal axes of the conventional cell.", "In r²SCAN+rVV10, a gap as narrow as this crystal's is often half the real one, or less."], "on_the_method": {"known_error": "On compounds with a large volume per atom in our tests, it missed measured formation enthalpies by 0.06 eV per atom and volumes by 1.7% on average. Its competing phases and elements may have used any of our builds. Put on one zero, their energies agreed within 0.13 meV per atom in nine of ten, but about one magnetic run in fifty ended in another state."}}, "run_times": {"relaxation_and_ground_state": ["The learned potential PET-MAD, first guess at the structure, which DFT may not use (28 atoms): 15 s on 4 vCPUs (AMD EPYC).", "r²SCAN+rVV10 single point, 13 runs: from 12 s (28 atoms, 45 k-points, light settings) to 1.9 min (56 atoms, 24 k-points, spin-polarised, light settings) on 16 vCPUs (Intel Xeon), summing to 8.7 min.", "r²SCAN+rVV10 relaxation (28 atoms, 48 k-points, 5 steps): 55 s on 16 vCPUs (Intel Xeon).", "r²SCAN+rVV10 single point with band energies, 2 runs (28 atoms, 48 k-points): 29 s (bands at 18 k-points) and 80 s (bands at 62 k-points) on 16 vCPUs (Intel Xeon).", "Together these used 3.1 vCPU-hours."]}}